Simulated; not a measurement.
{"formula": "PtCrSe4", "space_group": "C2/m", "property": "electric field gradients and quadrupole couplings", "method": {"name": "r²SCAN+rVV10", "program": "dft", "known_error": "In our tests on 74 crystals, none a known magnet or with a U, 83 quadrupole couplings lay typically 10% from the measured ones, but small ones can be far off, and in four salts with nearly degenerate d orbitals Fe's Mössbauer splittings were mostly 1.6 to 3 times too large."}, "notes": ["The gradients are for atoms at rest. Vzz is the tensor's principal value of largest size. A coupling is the size of eQVzz/h, for the isotope's tabulated quadrupole moment Q (Stone, IAEA, INDC(NDS)-0833, 2021). A site's number counts its element's sites in the structure's order.", "Spin–orbit coupling is left out, which can move the gradients at and beside Pt. In our tests it moved some heavy elements' by next to nothing, and Bi's in Bi₂Se₃ by over half.", "The gradients are those of the magnetic state, whose order, uneven filling of the orbitals or slight distortion can give a site a gradient or an asymmetry that the structure's symmetry forbids. Where it makes a site's atoms differ, the largest is given. An NQR line leaves out the hyperfine field of that order, which would split it.", "The remaining notes are on the crystal's structure and ground state.", "Without a U, r²SCAN+rVV10 can turn an insulating sulfide or selenide with moments into a metal, as r²SCAN did GaV₄S₈ in our tests, though most such metals had no gap in HSE06 either.", "r²SCAN+rVV10 can give a metal moments that are too large, or that the real one lacks, and can choose the wrong order."], "caution": "Some of these results are doubtful; see the notes after them.", "structure": {"cell": {"a": 12.331, "b": 3.689, "c": 6.313, "beta": 120.63}, "sites": [["Pt", "2a", 0, 0, 0], ["Cr", "2d", 0, 0.5, 0.5], ["Se", "4i", 0.1271, 0, 0.4636], ["Se", "4i", 0.3733, 0, 0.0377]], "relaxed_in": "r²SCAN+rVV10", "starting_structure": "a calculated one from the Alexandria database"}, "values": {"sites": {"Pt": {"Vzz_1e21_V_per_m2": null}, "Cr": {"Vzz_1e21_V_per_m2": 1.48, "asymmetry": 0.43, "Vzz_axis": "at 63° to its shortest bond (to Se)", "isotope": "53Cr", "quadrupole_coupling_size_MHz": 5.37, "highest_NQR_line_MHz": 2.77}, "Se1": {"Vzz_1e21_V_per_m2": 21.1, "asymmetry": 0.46}, "Se2": {"Vzz_1e21_V_per_m2": -20.4, "asymmetry": 0.07}}}, "ground_state": {"method": "r²SCAN+rVV10", "program": "dft", "energy_above_hull_meV_per_atom": 37, "magnetic_order": "antiferromagnetic"}, "notes_on_the_results": {"notes": ["In 10²¹ V/m², Vzz comes out as +5.78 (asymmetry 0.54) at Pt. That isn't given as a value, since it's what is left of large parts that cancel, on which our codes have disagreed.", "By Löwdin's projections, Cr's d orbitals hold 4.79 electrons, and dxy + dx²−y² − (dxz + dyz)/2 − dz² is +0.04, with z along the axis of Vzz. These counts move charge from anions to cations, so they compare only between sites with like neighbours, and to about 0.03 electron. A positive imbalance makes Vzz more positive, but uneven p orbitals, which aren't counted, often outweigh it.", "At Se1 and Se2, a coarser mesh of k-points may change the gradient by up to a quarter, or by 0.04 × 10²¹ V/m² where it is small."]}, "run_times": {"this_property": ["r²SCAN+rVV10 single point with electric field gradients, 2 runs (12 atoms, spin-polarised): 52 s (432 k-points) and 57 s (756 k-points) on 16 vCPUs (AMD EPYC).", "r²SCAN+rVV10 single point (12 atoms, 384 k-points, spin-polarised): 54 s on 16 vCPUs (AMD EPYC).", "Together these used 43 vCPU-minutes."]}}